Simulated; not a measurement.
{"formula": "CaYMn2O6", "space_group": "Pmn2_1", "property": "orbital make-up of the electronic states", "method": {"name": "r²SCAN+U (U = 1.7 eV on Mn), with Löwdin's projections of the states", "program": "our DFT code", "known_error": "In our tests on eleven compounds of Cr to Ni, VASP's U, which acts on other orbitals than our DFT code's, gave the d states 1 to 9 points more of the valence edge, in one made the lowest empty state another band's, and moved the d states' centre up by up to 0.4 eV and the anion's p down by up to 0.6 in the five where those were compared, while another choice of orbitals often changes a share by 10 to 60% of itself."}, "notes": ["Our DFT code projects the states on free atoms' orbitals, made orthogonal by Löwdin's method, and our own script averages over energy, so counts and shares are approximate.", "A shell's centre is the mean energy of the middle 80% of its filled states, over all its element's atoms, and its marks are the means around their 10% and 90% points. Its count includes its share of the bonds, so a formally empty shell has one too.", "What a shell has below the lowest energy that is counted, as in the 2s bands of N, O and F, is left out, so its count can be short.", "Energies are from the Fermi level, and states are counted down to −12 eV. A shell may have gaps between its marks, so its centre is a mean and needn't be a level. Weight in a distant band can pull a mark far out, and the centre too.", "The U lowers the filled states of the shell that it acts on and raises the empty ones, so these figures depend on its size.", "Densities of states are of both spins, and are converged to about 5%, except beside narrow peaks and in dips. Those at the Fermi level are averaged over about 0.1 eV, so beside a steep edge they take in its tail.", "The rest of the states lies in shells that aren't named, such as most elements' outer s, or in no orbital, as between the atoms. Most metals' empty p shells aren't projected on, so their neighbours' counts and shares take in part of that weight.", "The empty d shell of Ca is projected on for the shares, and not for the counts.", "The d shells of Ca and Y are wide enough to take in part of the neighbours' states, so their weight in the filled states and at the Fermi level can be too high.", "The remaining notes are on the crystal's structure and ground state.", "r²SCAN+U can choose the wrong magnetic order, or give one to a crystal that really has none."], "caution": "The crystal's structure or ground state is in some doubt; see the notes after the results.", "values": {"filled_shells": {"Y 4d": {"electrons_per_atom": 1.2, "centre_eV": -4.26, "lower_mark_eV": -6.3, "upper_mark_eV": -2.4}, "Mn 3d": {"electrons_per_atom": 4.9, "centre_eV": -4.69, "lower_mark_eV": -6.6, "upper_mark_eV": -1.7}, "O 2p": {"electrons_per_atom": 5.1, "centre_eV": -3.8, "lower_mark_eV": -6.2, "upper_mark_eV": -2.0}}, "states_at_the_fermi_level_per_eV_per_atom": 0.15, "mean_states_per_eV_per_atom_in_ranges_from_the_fermi_level": {"−1.5 to 0 eV": 0.066, "−0.3 to 0 eV": 0.15, "0 to 0.3 eV": 0.13, "0 to 1.5 eV": 0.11}, "shares_at_the_fermi_level_percent": {"Mn 3d": 53, "O 2p": 38, "Y 4d": 1, "the rest": 8}, "states_at_the_fermi_level_per_eV_per_atom_of_its_element": {"Ca 3d": 0.007, "Y 4d": 0.016, "Mn 3d": 0.38, "O 2p": 0.092}}, "structure": {"cell": {"a": 7.483, "b": 5.461, "c": 5.286}, "sites": [["Ca", "2a", 0, 0.1992, 0], ["Y", "2a", 0, 0.6886, 0.4742], ["Mn", "4b", 0.25, 0.2461, 0.4887], ["O", "2a", 0, 0.2774, 0.5703], ["O", "2a", 0, 0.7731, 0.8934], ["O", "4b", 0.2022, 0.9498, 0.29], ["O", "4b", 0.2061, 0.4604, 0.1986]], "relaxed_in": "r²SCAN+U (U = 1.7 eV on Mn)", "starting_structure": "a calculated one from the Materials Project"}, "ground_state": {"method": "r²SCAN+U", "program": "our DFT code", "energy_above_hull_meV_per_atom": 0, "magnetic_order": "ferromagnetic"}, "notes_on_the_results": {"notes": ["Within 1.5 eV of the Fermi level the density of states, per eV and atom and averaged over about 0.1 eV, is highest (0.15) at −0.05 eV. Unaveraged, it is under 0.002, as in a gap or a very light band, from about −1.63 to −0.98 eV.", "The remaining notes are on the crystal's structure and ground state.", "The crystal's relaxation began in space group Pm with 20 atoms in the primitive cell, and ended within 0.03 Å of the higher symmetry of space group Pmn2_1.", "The electrons with a U may settle in several states, and this is the lowest that a search found in this cell.", "The crystal comes out as a metal with its U, which suits insulators: a U favours moments, and an order of charges or orbitals that would open a gap can be missed."]}, "run_times": {"this_property": ["Our DFT code, r²SCAN+U single point with density of states, 2 runs (20 atoms, 245 k-points, 1,404-point k-mesh for the density of states, spin-polarised): 2.8 to 3.0 min each on 16 vCPUs (AMD EPYC).", "Of these, the runs added for the analysis of the shells (methods run: r²SCAN+U) used 47 vCPU-minutes.", "Of these, the runs added for the analysis of the Fermi level (methods run: r²SCAN+U) used 45 vCPU-minutes.", "A calculation may also rest on runs that weren't added for it."]}}